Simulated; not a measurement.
{"formula": "Li2ScIrO6", "space_group": "P2_1/c", "property": "magnetic ground state among collinear orders", "method": {"name": "r²SCAN", "program": "The DFT code, and the DFT code for spin–orbit coupling, in r²SCAN's locally collinear form", "known_error": "On oxides and halides that come out as metals without a U in our tests, it told rightly whether a magnet has a net moment or is an antiferromagnet in 25 of 44, and gave moments to 32 of 38 that have no magnetic order. Its competing phases and elements may have used any of our builds. Put on one zero, their energies agreed within 0.13 meV per atom in nine of ten, but about one magnetic run in fifty ended in another state."}, "notes": ["The moments are spins alone, and a site's is that within a sphere whose radius is about 0.4 of its atom's shortest bond. That holds only a third to three quarters of a 4d or 5d ion's spin.", "A label such as O1 counts that element's sites, in the structure's order.", "The values with spin–orbit coupling rest on a further run, with no atom moved and the spins started along c. All the others leave it out.", "Without a U, r²SCAN can turn an insulating oxide or halide with moments into a metal.", "The magnetic orders were compared without spin–orbit coupling, which is strong on Ir, and can change which is lowest.", "r²SCAN can give a metal moments that are too large, or that the real one lacks, and can choose the wrong order."], "caution": "Some of these results are doubtful; see the notes after them.", "values": {"magnetic_order": "antiferromagnetic", "kind_of_order_is_decided_in_this_method": true, "net_moment_μB_per_formula_unit": 0.0, "site_moments_μB": {"Ir": [0.68, -0.68], "O1": [0.1, -0.1], "O2": [0.12, -0.12], "O3": [0.05, -0.05]}, "with_spin_orbit": {"sizes_of_spin_moments_μB": {"Ir": 0.58}}, "without_it_on_the_same_k_points": {"sizes_of_spin_moments_μB": {"Ir": 0.69}}, "list_of_orders": [{"order": "the ground state's order (spins opposed in all of the Ir–Ir pairs at 5.15 Å, none at 5.25 Å, all at 5.27 Å and all at 7.50 Å)", "energy_meV_per_magnetic_atom": -38}, {"order": "spins opposed in none of the Ir–Ir pairs at 5.15 Å, half at 5.25 Å, half at 5.27 Å and none at 7.50 Å", "energy_meV_per_magnetic_atom": -26}, {"order": "spins opposed in none of the Ir–Ir pairs at 5.15 Å, half at 5.25 Å, half at 5.27 Å and all at 7.50 Å", "energy_meV_per_magnetic_atom": -26}, {"order": "spins opposed in all of the Ir–Ir pairs at 5.15 Å, half at 5.25 Å, half at 5.27 Å and none at 7.50 Å", "energy_meV_per_magnetic_atom": -25}, {"order": "parallel spins", "energy_meV_per_magnetic_atom": 0}]}, "structure": {"cell": {"a": 5.154, "b": 5.293, "c": 9.072, "beta": 124.32}, "sites": [["Li", "4e", 0.2384, 0.0288, 0.7466], ["Sc", "2a", 0, 0, 0], ["Ir", "2d", 0.5, 0, 0.5], ["O", "4e", 0.1452, 0.0538, 0.2627], ["O", "4e", 0.2475, 0.6661, 0.0594], ["O", "4e", 0.4121, 0.1907, 0.0664]], "relaxed_in": "r²SCAN", "starting_structure": "a calculated one from the Alexandria database"}, "ground_state": {"method": "r²SCAN", "program": "The DFT code, and the DFT code for spin–orbit coupling, in r²SCAN's locally collinear form", "energy_above_hull_meV_per_atom": 84}, "notes_on_the_results": {"notes": ["By their coarse meshes of k-points, the list's energies can be several meV off.", "Spins are opposed in all of the Ir–Ir pairs at 5.15 Å and in none at 5.25 Å. The spins form alternating (100) layers, 4.3 Å apart.", "This is the lowest state found from 11 collinear starts. The list's distances and energies, per Ir, are from rougher runs with fewer k-points, on the structure relaxed from parallel spins. With the two compared states relaxed and with the full k-points, this state lies 40 meV per Ir below parallel spins. The list leaves out further states, from −21 up.", "With the coupling, single spins ended up to 50° from their starting order and axis, so its changes include that.", "With spin–orbit coupling, Ir's spin density can point many ways within each atom, and r²SCAN has no unique form for that. The run with it takes the locally collinear form, which follows the spin's direction at each point. The gap and Ir's spin can depend strongly on that choice, and on the code. The projected form, which is the DFT code's default and takes only the spin along one axis, tends to give narrower gaps, and the multicollinear form wider ones. None is known to be the most accurate.", "The integral of the spin density's size, whatever its direction, is 1.54 μB per formula unit with the coupling and 1.77 without it."]}}